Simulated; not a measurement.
{"formula": "C12H8Cl2N4Ni", "space_group": "P2_1/c", "property": "refractive index and optical absorption", "method": {"name": "r²SCAN+rVV10 by independent particles, moved to HSE06's gap, without excitons, local fields, phonons or spin–orbit coupling", "program": "dft", "known_error": "We have no test on magnets, and in our tests on 54 other crystals with direct gaps over 1.2 eV, it missed the refractive index measured below the gap by 3% on average."}, "notes": ["In a magnet one shift for all transitions is crude, and those within an ion's own shell, which colour many such crystals, are missing. Local fields would lower the index and the absorption most for light polarised perpendicular to its chains.", "The onsets share the error of HSE06's gap. In our tests on 44 magnetic insulators of 3d metals, HSE06 missed the measured gap, mostly an edge of absorption, by 0.7 eV on average, and was usually too wide.", "Coordinates of k are in the reciprocal axes of the conventional cell.", "The remaining notes are on the crystal's structure and ground state.", "Without a U, the gap in r²SCAN+rVV10 of a compound with moments on an open d shell can be several times too narrow.", "r²SCAN+rVV10 can choose the wrong magnetic order, or give one to a crystal that really has none."], "caution": "The crystal's structure or ground state is in some doubt; see the notes after the results.", "structure": {"cell": {"a": 3.549, "b": 6.923, "c": 25.778, "beta": 90.75}, "sites": [["Ni", "2a", 0, 0, 0], ["C", "4e", -0.0458, 0.1514, 0.5681], ["C", "4e", 0.0024, 0.0349, 0.6112], ["C", "4e", 0.1214, 0.0771, 0.1142], ["C", "4e", 0.1273, 0.119, 0.6575], ["C", "4e", 0.1838, 0.1816, 0.1593], ["C", "4e", 0.2045, -0.002, 0.7011], ["N", "4e", 0.0164, 0.1579, 0.069], ["N", "4e", 0.2734, 0.6083, 0.2344], ["H", "4e", 0.1383, 0.5904, 0.9685], ["H", "4e", -0.053, 0.6182, 0.108], ["H", "4e", 0.1665, 0.5773, 0.6135], ["H", "4e", 0.2777, 0.1114, 0.1946], ["Cl", "4e", 0.4858, 0.2042, 0.9669]], "relaxed_in": "r²SCAN+rVV10", "starting_structure": "a measured one from the Crystallography Open Database"}, "values": {"refractive_index_at_long_wavelengths": 1.8, "electronic_permittivity": 3.24, "refractive_index_at_589_nm": 1.85, "refractive_index_at_589_nm_by_polarisation": {"at 14° from a": 1.61, "along b": 1.93, "at 15° from c": 1.99}, "birefringence_at_long_wavelengths": 0.346, "birefringence_at_589_nm": 0.384, "abbe_number": 22, "onset_of_direct_absorption_at_1_per_μm_eV": 3.63, "onset_above_band_gap_eV": 0.33, "onset_of_direct_absorption_at_10_per_μm_eV": 5.05, "direct_absorption_at_589_nm_per_μm": 0, "efficiency_of_an_ideal_solar_cell_0.5_μm_thick_by_direct_absorption_percent": 0.7}, "ground_state": {"method": "r²SCAN+rVV10", "program": "dft", "energy_above_hull_meV_per_atom": 280, "magnetic_order": "ferromagnetic", "kind_of_order_is_decided_in_this_method": false}, "notes_on_the_results": {"notes": ["Every transition is moved up by 1.26 eV, which makes the least direct gap 3.58 eV, as in HSE06. The band gap in HSE06 is 3.30 eV, and without phonons nothing is absorbed between the two.", "The transition across r²SCAN+rVV10's least direct gap, at a point near k = (0.5, 0.43, 0), is weak: its Kane energy 2|p|²/m is 0.05 eV, as a mean over polarisations. Several states lie at each end, and the Kane energy is summed over those at one end. The first transition at that point whose mean Kane energy is 1 eV or more lies 1.49 eV higher.", "Some polarisation reaches 1 per μm at 3.59 eV, and at 3.87 eV all of them do, a spread of 0.29 eV. The first polarisation lies at 27° from c and the last nearly perpendicular to the bc plane, 71° apart. In between, the strongest absorption falls back to 2.0 per μm, at 3.70 eV.", "Up to 11 eV, the mean ε₂, smoothed, has 5 peaks, of which the lowest in energy and the most prominent are 0.39 at 3.9 eV, 5.4 at 5.5 eV, 3.9 at 6.9 eV and 4.5 at 9.6 eV.", "The remaining notes are on the crystal's structure and ground state.", "Its volume ends 7% smaller than in the measured structure from which it began. The calculation leaves out thermal and zero-point expansion.", "The magnetic order is undecided, since the lowest states are too close to rank with confidence."]}, "run_times": {"this_property": ["HSE06 single point with band energies (54 atoms, 18 k-points, bands at 8 k-points, spin-polarised): 2.0 min on 32 vCPUs (AMD EPYC).", "r²SCAN+rVV10 single point with independent-particle optics, 2 runs (54 atoms, 64 k-points, spin-polarised): 1.7 min (1 k-point for the optics, 83 empty bands) and 30 min (154 empty bands) on 16 vCPUs (AMD EPYC).", "Together these used 9.5 vCPU-hours."]}}